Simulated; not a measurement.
{"formula": "Cs3Rb2US6", "space_group": "C2/m", "property": "plasma frequency and Fermi velocity", "method": {"name": "r²SCAN+rVV10", "program": "The DFT code and BoltzTraP2 26.3.1", "known_error": "In our tests on 28 metals, its plasma frequencies missed the measured ones by 13% in the median and were mostly too high, most of all in the magnets Fe and FeSn, at 1.7 and 2.6 times the measured."}, "notes": ["BoltzTraP2 interpolated the bands from 1106 irreducible k-points. The sums over the Fermi surface are at 300 K, without spin–orbit coupling. The plasma frequency is Drude's, unscreened. All electrons are taken to have one mean free path λ, which isn't calculated. Correlations that make electrons heavier are left out.", "In reality an actinide's 5f bands are much changed by spin–orbit coupling and by correlation, which are left out, so these figures are only a rough guide wherever those bands reach the Fermi level.", "These are the figures of the magnetic order that is given, and can change much with that order.", "The remaining notes are on the crystal's structure and ground state.", "r²SCAN+rVV10 can give a metal moments that are too large, or that the real one lacks, and can choose the wrong order."], "values": {"plasma_frequency_eV": 0.63, "rms_fermi_velocity_1e5_m_per_s": 0.77, "resistivity_times_mean_free_path_1e-16_ohm_m2": 108, "lowest_plasma_frequency_eV": 0.31, "highest_plasma_frequency_eV": 0.85, "resistivity_times_mean_free_path_along_best_axis_1e-16_ohm_m2": 62.7, "resistivity_times_mean_free_path_along_worst_axis_1e-16_ohm_m2": 366, "spin_polarisation_of_current_percent": -100}, "structure": {"cell": {"a": 8.011, "b": 13.611, "c": 7.996, "beta": 108.73}, "sites": [["Cs", "2a", 0, 0, 0], ["Cs", "4g", 0, 0.3146, 0], ["Rb", "4h", 0, 0.1631, 0.5], ["U", "2d", 0, 0.5, 0.5], ["S", "4i", 0.3098, 0, 0.7041], ["S", "8j", 0.1964, 0.3665, 0.6918]], "relaxed_in": "r²SCAN+rVV10", "starting_structure": "a calculated one from the Alexandria database"}, "ground_state": {"method": "r²SCAN+rVV10", "program": "dft", "energy_above_hull_meV_per_atom": 68, "magnetic_order": "ferromagnetic"}, "notes_on_the_results": {"notes": ["The plasma frequency is 0.85 eV at 19° from the normal to the ab plane, 0.61 at 19° from a and 0.31 along b, with a root mean square of 0.63.", "The resistivity times λ is 62.7 × 10⁻¹⁶ Ω m² at 10° from the normal to the ab plane, 109 at 10° from a and 366 along b, with a harmonic mean of 108.", "The mean plasma frequency is 0.01 eV for the majority spin and 0.63 eV for the minority spin, which add in squares. In these sums the two spins have 0.00 and 0.88 states per eV and atom. With one relaxation time, the current's spin polarisation is 100%, in favour of the minority spin.", "The remaining notes are on the crystal's structure and ground state.", "The ground state's Fermi level lies about 0.1 eV below a gap of about 1.2 eV, with 1 hole between them for every 12 atoms."]}, "run_times": {"this_property": ["r²SCAN+rVV10 single point with band energies, 8 runs (12 atoms, 240 k-points, spin-polarised): from 38 s (bands at 553 k-points) to 2.9 min (bands at 320 k-points) on 16 vCPUs, summing to 11 min.", "BoltzTraP2, band interpolation and Boltzmann transport, 4 runs (12 atoms, 6 bands): from 2 s (60 irreducible k-points) to 9 s (1,106 irreducible k-points) on 4 vCPUs (Intel Xeon), summing to 19 s.", "Together these used 2.9 vCPU-hours."]}}